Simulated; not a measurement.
{"formula": "C15H14N4O6", "space_group": "P-1", "property": "electric field gradients and quadrupole couplings", "method": {"name": "r²SCAN+rVV10", "program": "dft", "known_error": "In our tests on 74 crystals, 83 quadrupole couplings of various elements lay typically 10% from the measured ones, and within 25% four times in five, though small ones can be far off."}, "notes": ["The gradients are for atoms at rest. Vzz is the tensor's principal value of largest size. A coupling is the size of eQVzz/h, for the isotope's tabulated quadrupole moment Q (Stone, IAEA, INDC(NDS)-0833, 2021). A site's number counts its element's sites in the structure's order.", "Our tests had no ²H, and no ¹⁴N in a molecule. Where water or a CH₃, NH₃ or NH₄ group turns, a measured coupling is an average, and can be far smaller."], "caution": "Some of these results are doubtful; see the notes after them.", "values": {"sites": {"C1": {"Vzz_1e21_V_per_m2": 2.63, "asymmetry": 0.21}, "C2": {"Vzz_1e21_V_per_m2": 2.15, "asymmetry": 0.28}, "C3": {"Vzz_1e21_V_per_m2": 4.69, "asymmetry": 0.1}, "C4": {"Vzz_1e21_V_per_m2": 2.51, "asymmetry": 0.26}, "C5": {"Vzz_1e21_V_per_m2": -2.85, "asymmetry": 0.44}, "C6": {"Vzz_1e21_V_per_m2": 2.72, "asymmetry": 0.32}, "C7": {"Vzz_1e21_V_per_m2": 3.63, "asymmetry": 0.24}, "C8": {"Vzz_1e21_V_per_m2": 1.8, "asymmetry": 0.53}, "C9": {"Vzz_1e21_V_per_m2": -2.88, "asymmetry": 0.43}, "C10": {"Vzz_1e21_V_per_m2": -2.53, "asymmetry": 0.87}, "C11": {"Vzz_1e21_V_per_m2": 2.55, "asymmetry": 0.96}, "C12": {"Vzz_1e21_V_per_m2": 5.19, "asymmetry": 0.08}, "C13": {"Vzz_1e21_V_per_m2": 3.74, "asymmetry": 0.33}, "C14": {"Vzz_1e21_V_per_m2": 2.21, "asymmetry": 0.72}, "C15": {"Vzz_1e21_V_per_m2": 2.84, "asymmetry": 0.43}, "H1": {"Vzz_1e21_V_per_m2": 2.68, "asymmetry": 0.08, "isotope": "2H", "quadrupole_coupling_size_MHz": 0.185, "highest_NQR_line_MHz": 0.143}, "H2": {"Vzz_1e21_V_per_m2": 2.88, "asymmetry": 0.09, "isotope": "2H", "quadrupole_coupling_size_MHz": 0.199, "highest_NQR_line_MHz": 0.153}, "H3": {"Vzz_1e21_V_per_m2": 2.67, "asymmetry": 0.08, "isotope": "2H", "quadrupole_coupling_size_MHz": 0.185, "highest_NQR_line_MHz": 0.142}, "H4": {"Vzz_1e21_V_per_m2": 2.84, "asymmetry": 0.07, "isotope": "2H", "quadrupole_coupling_size_MHz": 0.196, "highest_NQR_line_MHz": 0.15}, "H5": {"Vzz_1e21_V_per_m2": 2.9, "asymmetry": 0.02, "isotope": "2H", "quadrupole_coupling_size_MHz": 0.2, "highest_NQR_line_MHz": 0.151}, "H6": {"Vzz_1e21_V_per_m2": 2.77, "asymmetry": 0.08, "isotope": "2H", "quadrupole_coupling_size_MHz": 0.191, "highest_NQR_line_MHz": 0.147}, "H7": {"Vzz_1e21_V_per_m2": 2.87, "asymmetry": 0.06, "isotope": "2H", "quadrupole_coupling_size_MHz": 0.199, "highest_NQR_line_MHz": 0.152}, "H8": {"Vzz_1e21_V_per_m2": 2.8, "asymmetry": 0.1, "isotope": "2H", "quadrupole_coupling_size_MHz": 0.193, "highest_NQR_line_MHz": 0.15}, "H9": {"Vzz_1e21_V_per_m2": 3.14, "asymmetry": 0.18, "isotope": "2H", "quadrupole_coupling_size_MHz": 0.217, "highest_NQR_line_MHz": 0.172}, "H10": {"Vzz_1e21_V_per_m2": 2.83, "asymmetry": 0.04, "isotope": "2H", "quadrupole_coupling_size_MHz": 0.196, "highest_NQR_line_MHz": 0.149}, "H11": {"Vzz_1e21_V_per_m2": 2.88, "asymmetry": 0.06, "isotope": "2H", "quadrupole_coupling_size_MHz": 0.199, "highest_NQR_line_MHz": 0.152}, "H12": {"Vzz_1e21_V_per_m2": 2.75, "asymmetry": 0.09, "isotope": "2H", "quadrupole_coupling_size_MHz": 0.19, "highest_NQR_line_MHz": 0.147}, "H13": {"Vzz_1e21_V_per_m2": 2.7, "asymmetry": 0.07, "isotope": "2H", "quadrupole_coupling_size_MHz": 0.187, "highest_NQR_line_MHz": 0.143}, "H14": {"Vzz_1e21_V_per_m2": 2.7, "asymmetry": 0.11, "isotope": "2H", "quadrupole_coupling_size_MHz": 0.187, "highest_NQR_line_MHz": 0.145}, "O1": {"Vzz_1e21_V_per_m2": -21.1, "asymmetry": 0.86, "isotope": "17O", "quadrupole_coupling_size_MHz": 13.1, "highest_NQR_line_MHz": 3.54}, "O2": {"Vzz_1e21_V_per_m2": -21.4, "asymmetry": 0.81, "isotope": "17O", "quadrupole_coupling_size_MHz": 13.2, "highest_NQR_line_MHz": 3.61}, "O3": {"Vzz_1e21_V_per_m2": -21.6, "asymmetry": 0.76, "isotope": "17O", "quadrupole_coupling_size_MHz": 13.4, "highest_NQR_line_MHz": 3.69}, "O4": {"Vzz_1e21_V_per_m2": 17.8, "asymmetry": 0.66, "isotope": "17O", "quadrupole_coupling_size_MHz": 11.0, "highest_NQR_line_MHz": 3.08}, "O5": {"Vzz_1e21_V_per_m2": -22.0, "asymmetry": 0.73, "isotope": "17O", "quadrupole_coupling_size_MHz": 13.6, "highest_NQR_line_MHz": 3.76}, "O6": {"Vzz_1e21_V_per_m2": 18.2, "asymmetry": 0.75, "isotope": "17O", "quadrupole_coupling_size_MHz": 11.2, "highest_NQR_line_MHz": 3.1}, "N1": {"Vzz_1e21_V_per_m2": -1.84, "asymmetry": 0.83, "Vzz_axis": "at 59° to its shortest bond (to O)", "isotope": "14N", "quadrupole_coupling_size_MHz": 0.909, "highest_NQR_line_MHz": 0.87}, "N2": {"Vzz_1e21_V_per_m2": -7.31, "asymmetry": 0.73, "Vzz_axis": "at 90° to the line to its nearest atom, an H", "isotope": "14N", "quadrupole_coupling_size_MHz": 3.61, "highest_NQR_line_MHz": 3.37}, "N3": {"Vzz_1e21_V_per_m2": -2.19, "asymmetry": 0.37, "Vzz_axis": "at 61° to its shortest bond (to O)", "isotope": "14N", "quadrupole_coupling_size_MHz": 1.08, "highest_NQR_line_MHz": 0.912}, "N4": {"Vzz_1e21_V_per_m2": -10.7, "asymmetry": 0.44, "Vzz_axis": "at 42° to its shortest bond (to C)", "isotope": "14N", "quadrupole_coupling_size_MHz": 5.31, "highest_NQR_line_MHz": 4.56}}}, "structure": {"cell": {"a": 7.928, "b": 7.912, "c": 12.942, "alpha": 91.5, "beta": 88.73, "gamma": 61.79}, "sites": [["C", "2i", 0.0168, 0.521, 0.3222], ["C", "2i", 0.0395, 0.6028, 0.2321], ["C", "2i", 0.0959, 0.7591, 0.0518], ["C", "2i", 0.1658, 0.4366, 0.3882], ["C", "2i", 0.2103, 0.6065, 0.2097], ["C", "2i", 0.1975, 1.0232, 0.2842], ["C", "2i", 0.2116, 0.1041, 0.1926], ["C", "2i", 0.3422, 0.4318, 0.3654], ["C", "2i", 0.3646, 0.5202, 0.2767], ["C", "2i", 0.3578, 0.9328, 0.3487], ["C", "2i", 0.3826, 0.0966, 0.1634], ["C", "2i", 0.3839, 0.4873, 0.8371], ["C", "2i", 0.456, 0.9929, 0.776], ["C", "2i", 0.4687, 0.0724, 0.6858], ["C", "2i", 0.5054, 0.3287, 0.4288], ["H", "2i", 0.0418, 0.1298, 0.9154], ["H", "2i", 0.0772, 0.3341, 0.8201], ["H", "2i", 0.0786, 0.6396, 0.0195], ["H", "2i", 0.1187, 0.4774, 0.6607], ["H", "2i", 0.0881, 0.1721, 0.1456], ["H", "2i", 0.1487, 0.8188, -0.0076], ["H", "2i", 0.1519, 0.3683, 0.4569], ["H", "2i", 0.2312, 0.5457, 0.8252], ["H", "2i", 0.2216, 0.8665, 0.4637], ["H", "2i", 0.3244, 0.9928, 0.7993], ["H", "2i", 0.3466, 0.1381, 0.6375], ["H", "2i", 0.4409, 0.3469, 0.8701], ["H", "2i", 0.358, 0.6799, 0.5956], ["H", "2i", 0.4075, 0.5848, 0.8884], ["O", "2i", -0.0108, 0.9823, 0.3946], ["O", "2i", 0.1128, 0.8937, 0.7533], ["O", "2i", 0.248, 0.2806, 0.0235], ["O", "2i", 0.2386, 0.6936, 0.1275], ["O", "2i", 0.4452, 0.841, 0.9602], ["O", "2i", 0.4682, 0.4749, 0.7355], ["N", "2i", 0.0152, 1.0374, 0.3094], ["N", "2i", 0.3503, 0.853, 0.4381], ["N", "2i", 0.3953, 0.1842, 0.0697], ["N", "2i", 0.4883, 0.2453, 0.5097]], "relaxed_in": "r²SCAN+rVV10", "starting_structure": "a measured one from the Crystallography Open Database"}, "ground_state": {"method": "r²SCAN+rVV10", "program": "dft", "energy_above_hull_meV_per_atom": 439, "magnetic_order": "none"}, "notes_on_the_results": {"notes": ["By Löwdin's projections, N2's p orbital along the axis of Vzz holds 1.53 electrons, and the two across it 1.18 each on average; N3's p orbital along the axis of Vzz holds 1.13 electrons, and the two across it 1.07 each on average; N4's p orbital along the axis of Vzz holds 1.57 electrons, and the two across it 1.10 each on average. These counts move charge from anions to cations, so they compare only between sites with like neighbours, and to about 0.03 electron. In our tests such counts followed large changes of a gradient, but not always those of about 10%.", "Where the asymmetry is near 1, Vzz's sign and axis say little.", "The remaining notes are on the crystal's structure and ground state.", "The crystal's relaxation moved far from the starting structure.", "Its volume ends 8% smaller and its cell's c ends 7% shorter than in the measured structure from which it began. The calculation leaves out thermal and zero-point expansion.", "In our tests on crystals of molecules, so narrow a gap in r²SCAN+rVV10 was typically 25 to 40% narrower than HSE06's, which may itself be too narrow."]}, "run_times": {"this_property": ["r²SCAN+rVV10 single point with electric field gradients (78 atoms, 75 k-points): 70 s on 16 vCPUs (Intel Xeon).", "r²SCAN+rVV10 single point (78 atoms, 75 k-points): 2.2 min on 16 vCPUs (Intel Xeon).", "Together these used 53 vCPU-minutes."]}}